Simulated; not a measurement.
{"formula": "Ta2TeSe2", "space_group": "P2_1/m", "property": "optical response and colour of a metal", "method": {"name": "r²SCAN", "program": "dft", "known_error": "In our tests on 21 metals, its reflectance near 633 nm missed the measured one by 4 percentage points in the median, but by 19 to 28 in copper, TiN and AuAl₂, and in an earlier test by 38 in VN."}, "notes": ["The spectrum is that of independent particles, without local fields or spin–orbit coupling. The free electrons' damping isn't calculated, but taken as 0.1 eV. The transitions between bands are smeared by 0.1 eV, and their lifetimes, which would smooth peaks and dips, are left out.", "A reflectance is a flat surface's at normal incidence, and the colour is that of its mirror reflection in daylight. They and ε are means over polarisations. The film is free-standing and has that mean ε, and the sunlight is AM1.5G. The sphere is far smaller than the wavelength, and a value for a range is a mean over photon energy. The dip is the lowest clear local minimum from 390 to 750 nm, and its place is only rough.", "The lowest plasmon is taken as the first energy at which ε₁ rises through zero with an ε₂ under 2, or under 5 if that zero is sharp. The strongest peak of energy loss can lie far higher. Over 8 eV ε₁ often grazes zero, so the plasmon can be many eV wide, and another zero could have counted. Its energy hasn't been tested against measurement."], "values": {"unscreened_plasma_energy_of_free_electrons_eV": 1.59, "least_unscreened_plasma_energy_over_polarisations_eV": 1.04, "polarisation_of_plasmon_and_onset": "in the direction in which the crystal conducts best", "lowest_plasmon_eV": 20.61, "interband_onset_eV": null, "reflectance_percent": {"450 nm": 38, "550 nm": 36, "633 nm": 34, "650 nm": 34}, "permittivity_at_633_nm": {"ε1": 10, "ε2": 7.2}, "dip_in_reflectance": {"wavelength_nm": 740, "reflectance_percent": 33}, "interband_ε2": {"0.5 eV": 34, "0.75 eV": 19, "1 eV": 11, "1.25 eV": 9.9, "1.5 eV": 8.2, "2 eV": 7.3, "3 eV": 11, "5 eV": 10}, "colour_CIELAB": {"L*": 66, "a*": -1, "b*": -3, "C*": 3}, "sunlight_absorbed_by_an_opaque_piece_percent": 61, "daylight_through_a_10_nm_film_percent": 42, "width_of_hyperbolic_range_eV": 0.0, "absorption_of_a_small_sphere_in_water_um2_per_um3": {"400 to 700 nm": 9.3, "700 to 1350 nm": 6.5}, "mean_interband_ε2_from_800_to_2500_nm": 15}, "structure": {"cell": {"a": 6.721, "b": 3.548, "c": 9.533, "beta": 104.99}, "sites": [["Ta", "2e", 0.1138, 0.25, 0.1256], ["Ta", "2e", 0.335, 0.25, 0.508], ["Te", "2e", 0.9813, 0.25, 0.6608], ["Se", "2e", 0.5119, 0.25, 0.2974], ["Se", "2e", 0.7291, 0.25, 0.0068]], "relaxed_in": "r²SCAN", "starting_structure": "a calculated one, made by putting other elements into a structure from the Materials Project or the Crystallography Open Database and relaxing it with the learned potential PET-OMat"}, "ground_state": {"method": "r²SCAN", "program": "dft", "energy_above_hull_meV_per_atom": 13, "magnetic_order": "none"}, "notes_on_the_results": {"notes": ["The free electrons' plasma energy is 1.59 eV (2.3 along b, 1.2 nearly perpendicular to the ab plane and 1.0 at 7° from a). The plasmon is given for light polarised in the direction in which the crystal conducts best. That polarisation's ε₁ first rises through zero at 1.45 eV, but with an ε₂ of 11 that is too damped to count as a plasmon. The lowest zero that is sharp, or has little loss, is the plasmon at 20.61 eV.", "Up to 8 eV, the mean ε₂ of the transitions between bands has a local peak of 12 at 3.4 eV. For light polarised in the direction in which the crystal conducts best, the ε₂ of the transitions between bands is already over 1 at 0.3 eV, the lowest energy that is looked at, so no onset is given. A clear window, in which it stays under 1 just above the plasmon, is looked for only where the plasmon lies under 5 eV.", "Between 0.5 and 5 eV, a small sphere of it in water absorbs with its most prominent peak at 1.52 eV, where its cross-section for each volume is 8.4 μm² per μm³ and ε is 1.3 + 9.6i for the polarisation that absorbs most. By 5 eV that cross-section has risen further, to 35. The sphere's plasmon needs ε₁ near −3.5 and a small ε₂.", "From 0.3 eV, the lowest energy that is looked at, to 1.45 eV, ε₁ is negative for one polarisation and positive for another, and that is the widest of several such stretches. But to count as hyperbolic it has to be larger in size than ε₂ in both, and no such range is 0.05 eV wide. Within that stretch it comes nearest at 0.80 eV, where ε is −18 + 25i along b and 6.9 + 6.3i at 33° from c."]}, "run_times": {"this_property": ["r²SCAN single point with independent-particle optics (10 atoms, 300 k-points, 150-point k-mesh for the optics, 158 bands, k·p interpolation between the k-points): 44 s on 16 vCPUs (AMD EPYC)."]}}